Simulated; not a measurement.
{"formula": "Sr3AuGe3", "space_group": "C2/m", "property": "relaxed structure and formation energy", "method": {"name": "r²SCAN", "program": "dft", "known_error": "On alloys and other crystals with few anions or none in our tests, it missed measured formation enthalpies by 0.05 eV per atom and volumes by 1.5% on average. Its competing phases and elements may have used any of our builds. Put on one zero, their energies agreed within 0.13 meV per atom in nine of ten, but about one magnetic run in fifty ended in another state."}, "notes": ["A learned potential took the relaxation's first steps, and DFT finished it. No distortion of lower symmetry was looked for, except any that an order of spins or orbitals brings, so the crystal may be unstable against one.", "The values with spin–orbit coupling rest on a further run, with no atom moved. All the others leave it out.", "The hull is built from a list of measured and predicted phases of these elements, in the same method. Most of those were relaxed by a learned potential and then loosely by DFT, which in a few left the potential's cell as it was.", "In our tests the cohesive energies of 22 transition metals missed by 0.4 eV per atom on average, and a compound carries its elements' errors in proportion.", "The states at the Fermi level are averaged over about 0.1 eV.", "A label such as Sr1 counts that element's sites, in the structure's order.", "The formation energy is relative to fcc Sr (ferromagnetic in r²SCAN, unlike the real metal; the moments lower that metal by about 8 meV per Sr atom), fcc Au and diamond Ge.", "Our list of phases has no other structure of this formula, so none was compared."], "values": {"formation_energy_eV_per_atom": -0.742, "energy_above_hull_meV_per_atom": 0, "cohesive_energy_eV_per_atom": 3.66, "band_gap_eV": 0.0, "states_at_fermi_level_per_eV_per_atom": 0.3, "unenhanced_sommerfeld_coefficient_mJ_per_K2_per_mol_of_atoms": 0.71, "density_g_per_cm3": 5.91, "volume_Å3_per_atom": 27.2, "magnetic_order": "none", "formation_energy_with_spin_orbit_eV_per_atom": -0.747, "band_gap_with_spin_orbit_eV": 0.0, "states_at_fermi_level_with_spin_orbit_per_eV_per_atom": 0.31, "dimensions_of_bonding": 3, "is_polar": false, "nearest_neighbours_Å": {"Ge–Ge": 2.45, "Au–Ge": 2.65, "Sr–Ge": 3.19}, "neighbours": {"Sr1": "6 Ge at 3.19 to 3.38 Å, 2 Au at 3.22 Å and 4 Sr (1 at 3.83, 1 at 3.98 and 2 at 4.01 Å)", "Sr2": "7 Ge at 3.23 to 3.39 Å and 6 Sr at 3.83 to 4.11 Å", "Sr3": "7 Ge at 3.26 to 3.54 Å and 4 Au (1 at 3.30, 1 at 3.37 and 2 at 3.39 Å)", "Au": "3 Ge (2 at 2.65 and 1 at 2.71 Å) and 6 Sr at 3.22 to 3.39 Å", "Ge1": "1 Ge at 2.45 Å, 2 Au at 2.65 Å and 6 Sr at 3.19 to 3.54 Å", "Ge2": "1 Ge at 2.62 Å, 1 Au at 2.71 Å (Ge–Ge–Au 106°) and 7 Sr at 3.23 to 3.44 Å", "Ge3": "2 Ge at 2.61 and 2.62 Å (109° apart) and 7 Sr (4 at 3.26, 2 at 3.30 and 1 at 3.39 Å)"}, "lowest_mixture_of_other_formulas": [{"formula": "SrGe", "space_group": "Cmcm", "share_of_atoms": 0.429, "formation_energy_eV_per_atom": -0.721, "structure_is_from": "the Materials Project"}, {"formula": "Sr2AuGe3", "space_group": "Fmmm", "share_of_atoms": 0.429, "formation_energy_eV_per_atom": -0.722, "structure_is_from": "OQMD"}, {"formula": "SrAu", "space_group": "P2_1/m", "share_of_atoms": 0.143, "formation_energy_eV_per_atom": -0.822, "structure_is_from": "the Materials Project"}], "energy_above_that_mixture_meV_per_atom": -6}, "structure": {"cell": {"a": 11.49, "b": 4.633, "c": 15.226, "beta": 110.03}, "sites": [["Sr", "4i", 0.0413, 0, 0.2778], ["Sr", "4i", 0.1727, 0, 0.577], ["Sr", "4i", 0.3092, 0, 0.8929], ["Au", "4i", 0.4143, 0, 0.1287], ["Ge", "4i", 0.0571, 0, 0.9454], ["Ge", "4i", 0.335, 0, 0.2769], ["Ge", "4i", 0.4662, 0, 0.5734]], "relaxed_in": "r²SCAN", "before_relaxation": {"source": "a guess, made by putting other elements into another crystal's structure, and relaxing or resizing it with learned potentials", "space_group": "C2/m", "cell": {"a": 11.484, "b": 4.644, "c": 15.256, "beta": 109.75}, "sites": [["Sr", "4i", 0.0397, 0, 0.2785], ["Sr", "4i", 0.1712, 0, 0.5764], ["Sr", "4i", 0.3128, 0, 0.8938], ["Au", "4i", 0.4081, 0, 0.1297], ["Ge", "4i", 0.054, 0, 0.9429], ["Ge", "4i", 0.3339, 0, 0.2779], ["Ge", "4i", 0.4646, 0, 0.5729]]}}, "notes_on_the_results": {"notes": ["The relaxed crystal is itself among the listed phases, one built by analogy with a form of Ca₃AuGe₃.", "No moments survive from a start with parallel spins."]}, "run_times": {"relaxation_and_ground_state": ["The learned potential PET-MAD, first guess at the structure, which DFT may not use (14 atoms): 17 s on 4 vCPUs (AMD EPYC).", "r²SCAN single point (14 atoms, 25 k-points, spin-polarised): 26 s on 4 vCPUs (AMD EPYC).", "r²SCAN single point, 3 runs (14 atoms): from 6 s (108 k-points, light settings) to 19 s (288 k-points) on 16 vCPUs (AMD EPYC), summing to 35 s.", "r²SCAN relaxation (14 atoms, 120 k-points, 6 steps): 19 s on 16 vCPUs (AMD EPYC).", "r²SCAN single point with band energies (14 atoms, 144 k-points, bands at 178 k-points): 34 s on 16 vCPUs (AMD EPYC).", "r²SCAN single point with density of states (14 atoms, 64 k-points, 512-point k-mesh for the density of states): 24 s on 16 vCPUs (AMD EPYC).", "r²SCAN+SOC single point with density of states (14 atoms, 64 k-points, 512-point k-mesh for the density of states): 61 s on 16 vCPUs (AMD EPYC).", "Together these used 49 vCPU-minutes."]}}